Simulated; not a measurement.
{"formula": "Nb6Co16Si7", "space_group": "Fm-3m", "property": "plasma frequency and Fermi velocity", "method": {"name": "r²SCAN", "program": "The DFT code and BoltzTraP2 26.3.1", "known_error": "In our tests on 28 metals, its plasma frequencies missed the measured ones by 13% in the median and were mostly too high, most of all in the magnets Fe and FeSn, at 1.7 and 2.6 times the measured."}, "notes": ["BoltzTraP2 interpolated the bands from 165 irreducible k-points. The sums over the Fermi surface are at 300 K, without spin–orbit coupling. The plasma frequency is Drude's, unscreened. All electrons are taken to have one mean free path λ, which isn't calculated. Correlations that make electrons heavier are left out.", "These are the figures of the magnetic order that is given, and can change much with that order.", "The remaining notes are on the crystal's structure and ground state.", "r²SCAN can give a metal moments that are too large, or that the real one lacks, and can choose the wrong order."], "values": {"plasma_frequency_eV": 1.22, "rms_fermi_velocity_1e5_m_per_s": 1.0, "resistivity_times_mean_free_path_1e-16_ohm_m2": 37.1}, "structure": {"cell": {"a": 11.165}, "sites": [["Nb", "24e", 0.2952, 0, 0], ["Co", "32f", 0.1185, 0.1185, 0.1185], ["Co", "32f", 0.3289, 0.3289, 0.3289], ["Si", "4a", 0, 0, 0], ["Si", "24d", 0, 0.25, 0.25]], "relaxed_in": "r²SCAN", "starting_structure": "a calculated one from the Materials Project"}, "ground_state": {"method": "r²SCAN", "program": "dft", "energy_above_hull_meV_per_atom": 0, "magnetic_order": "antiferromagnetic"}, "notes_on_the_results": {"notes": ["On their own k-mesh, these sums have 0.68 states per eV and atom at the Fermi level."]}, "run_times": {"this_property": ["r²SCAN single point with band energies, 10 runs (29 atoms, 7×7×7 k-mesh, spin-polarised): from 58 s (bands at 16 k-points) to 5.3 min (bands at 160 k-points) on 16 vCPUs (AMD EPYC), summing to 26 min.", "BoltzTraP2, band interpolation and Boltzmann transport, 4 runs (29 atoms, 20 bands): from 5 s (72 irreducible k-points) to 8 s (165 irreducible k-points) on 4 vCPUs (AMD EPYC), summing to 27 s.", "Together these used 7.0 vCPU-hours."]}}